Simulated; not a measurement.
{"formula": "La2Zr2O7", "space_group": "Fd-3m", "property": "relaxed structure and ground state", "method": {"name": "HSEsol", "program": "dft", "in_general": "The crystal is relaxed with density functional theory in a plane-wave PAW code, using HSEsol, a hybrid of PBEsol with a quarter of exact exchange at short range, with spin. DFT starts from a learned potential's guess (PET-MAD or PET-OMat) where that lies near the starting structure, and from the starting structure too where the guess goes far. A few collinear magnetic orders are tried wherever a moment survives, and the relaxation keeps the starting symmetry unless such an order lowers it. All this is at 0 K, for perfectly ordered crystals, without zero-point energy, spin–orbit coupling, a Hubbard U or long-range dispersion forces. Here r²SCAN relaxes each crystal first and searches its magnetic orders. HSEsol then relaxes it again on a coarser k-mesh, and its energy is corrected to the usual mesh by the change that r²SCAN shows between the two. In HSE06, where we tested it, that leaves an error of about 2 meV per atom in an insulator, and up to 20 in a metal. Where both functionals give a crystal no moments and a gap of over 0.15 eV, and r²SCAN shows that the coarser mesh displaces its structure, that is corrected in the same way.", "caveats": ["HSEsol keeps HSE06's screening length, which HSE06's authors chose partly by its agreement with 13 solids' measured band gaps, and this crystal may have been among them."]}, "structure": {"origin_choice": 2, "cell": {"a": 10.706}, "sites": [["La", "16c", 0, 0, 0], ["Zr", "16d", 0.5, 0.5, 0.5], ["O", "8a", 0.125, 0.125, 0.125], ["O", "48f", 0.4179, 0.125, 0.125]], "relaxed_in": "HSEsol", "starting_structure": "a measured one from the Crystallography Open Database", "before_relaxation": {"space_group": "Fd-3m", "origin_choice": 2, "cell": {"a": 10.786}, "sites": [["La", "16c", 0, 0, 0], ["Zr", "16d", 0.5, 0.5, 0.5], ["O", "8a", 0.125, 0.125, 0.125], ["O", "48f", 0.42, 0.125, 0.125]]}}, "values": {"volume_Å3_per_atom": 13.94, "density_g_per_cm3": 6.2, "formation_energy_eV_per_atom": -3.731, "band_gap_eV": 5.57, "least_direct_gap_eV": 5.57, "magnetic_order": "none"}, "measured": ["Measured at an unlisted temperature: a = 10.786 Å (Deiseroth and Müller-Buschbaum, Zeitschrift für anorganische und allgemeine Chemie, 1970; COD 2002248). The relaxed volume is 2.2% smaller. In the measured cell, the relaxed fractional coordinates put every atom within 0.03 Å of its measured place."], "notes_on_the_results": {"notes": ["Relaxed La₂Zr₂O₇: space group Fd-3m, 22 atoms in the primitive cell, 13.94 Å³ per atom, 6.20 g/cm³", "Neighbours: La has 8 O (2 at 2.32 and 6 at 2.61 Å, the nearest two 180° apart). Zr has 6 O at 2.09 Å [ZrO₆ octahedron, angles 83 to 97°]. O1 has 4 La at 2.32 Å. O2 has 2 Zr at 2.09 Å (130° apart) and 2 La at 2.61 Å. The shortest La–La distance is 3.79 Å, La–Zr 3.79 Å and Zr–Zr 3.79 Å.", "Formation energy: −3.731 eV per atom, from double hcp La (space group P6_3/mmc), ω-Zr (space group P6/mmm; HSEsol puts this form 12 meV per atom lower than hcp Zr) and O₂ molecules.", "Magnetism: no moments.", "r²SCAN had relaxed the crystal to 14.37 Å³ per atom.", "Band gap (HSEsol): 5.57 eV, direct, at Γ. On this structure r²SCAN's gap is 4.60 eV, and direct."]}, "run_times": {"this_calculation": ["r²SCAN single point, 4 runs (22 atoms): from 4 s (2×2×2 k-mesh) to 15 s (5×5×5 k-mesh) on 4 vCPUs, summing to 32 s.", "r²SCAN relaxation (22 atoms, 3×3×3 k-mesh, 5 steps): 6 s on 4 vCPUs (AMD EPYC 9R45).", "HSEsol relaxation (22 atoms, 2×2×2 k-mesh, 5 steps): 2.8 min on 16 vCPUs (AMD EPYC).", "r²SCAN single point with band energies, 2 runs (22 atoms, 3×3×3 k-mesh): 4 s (bands at 5 k-points) and 6 s (bands at 20 k-points) on 4 vCPUs (AMD EPYC).", "HSEsol single point (22 atoms, 16 k-points): 20 s on 16 vCPUs (AMD EPYC).", "Together these used 54 vCPU-minutes."]}}